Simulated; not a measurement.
{"formula": "Ba0.75Ca0.25WO4", "space_group": "I4_1/a", "property": "random alloy", "of": {"alloy": "Ba1-xCaxWO4", "x": 0.25}, "method": {"name": "r²SCAN on a special quasirandom cell of 120 atoms, at 0 K and without the entropy of mixing; the gap is HSE06's without spin–orbit coupling, self-consistent on one k-point, plus what a dense mesh adds in the end members, and with degenerate band edges averaged", "program": "The DFT code, and icet 4.0 for the arrangement", "known_error": "In our tests on 35 oxides of early transition metals to which it gave over 4 eV, HSE06's gap was always wider than the measured one, mostly an edge of absorption, by 1.0 eV on average; in 15 alloys, mostly of tetrahedral semiconductors, its bowing was 0.2 eV off on average."}, "notes": ["A point with no name holds a band edge of an end member, and in the alloy may lie on a valley's slope.", "The gap with spin–orbit coupling is HSE06's, less the 0.05 eV that the coupling takes from the end members' gaps in r²SCAN, in proportion.", "In our tests two codes' mixing energies differed by up to 1.3 meV per atom, which here would be 0.04 eV in the interaction parameter.", "The distances are means over each shared site's 8 nearest atoms.", "The formation energy is relative to bcc Ba, fcc Ca, bcc W and O₂ molecules.", "Coordinates of k are in the reciprocal axes of the conventional cell."], "caution": "Some of these results are doubtful; see the notes after them.", "structure": {"origin_choice": 2, "cell": {"a": 5.541, "c": 12.395}, "sites": [[{"Ba": 0.75, "Ca": 0.25}, "4a", 0, 0.25, 0.125], ["W", "4b", 0, 0.25, 0.625], ["O", "16f", 0.1315, 0.0174, 0.7049]], "relaxed_in": "r²SCAN", "starting_structure": "one between the relaxed BaWO4 and CaWO4, both begun in the structure of BaWO4, which is a calculated one from the Materials Project"}, "values": {"band_gap_eV": 6.17, "band_gap_with_spin_orbit_eV": 6.12, "gap_type": null, "valence_top_at": "Γ", "conduction_bottom_at": "Γ", "gaps_to_the_conduction_edge_at_other_points_eV": {"zone-boundary point k = (0, 0, 1)": 6.21, "near k = (0.4, 0.37, 1)": 6.32, "near k = (0.3, 0.06, 1)": 6.4}, "bowing_at_this_x_eV": 0.22, "end_members_gaps_in_this_structure_eV": {"BaWO4": 6.34, "CaWO4": 5.71}, "mixing_energy_meV_per_atom": 17.7, "interaction_parameter_eV_per_shared_site": 0.566, "formation_energy_eV_per_atom": -2.858, "density_g_per_cm3": 6.3, "volume_Å3_per_atom": 15.86, "volume_above_vegards_law_percent": 0.3, "mean_nearest_neighbour_distances_Å": {"Ba–O": 2.74, "Ca–O": 2.55}}, "ground_state": {"method": "r²SCAN", "program": "dft", "energy_above_hull_meV_per_atom": 18}, "notes_on_the_results": {"notes": ["The direct and indirect gaps are too close to tell which is the smaller.", "The structure is the supercell's average, in BaWO4's symmetry, and the atoms lie up to 0.31 Å from its sites. A learned potential took the relaxation's first steps, and DFT finished it."]}, "run_times": {"this_property": ["r²SCAN single point, 3 runs (12 atoms): from 7 s (32 k-points) to 8 s (45 k-points, spin-polarised) on 4 vCPUs (AMD EPYC), summing to 23 s.", "r²SCAN relaxation, 2 runs (12 atoms): 11 s (32 k-points, 5 steps) and 13 s (45 k-points, 7 steps) on 4 vCPUs (AMD EPYC).", "r²SCAN relaxation (12 atoms, 180 k-points, 2 steps): 6 s on 16 vCPUs (AMD EPYC).", "r²SCAN single point with band energies (12 atoms, 45 k-points, bands at 85 k-points): 4 s on 16 vCPUs (AMD EPYC).", "r²SCAN single point with band energies (12 atoms, 45 k-points, bands at 10 k-points): 8 s on 4 vCPUs (AMD EPYC).", "r²SCAN+SOC single point with band energies (12 atoms, 32 k-points, bands at 10 k-points): 6 s on 16 vCPUs (AMD EPYC).", "The learned potential PET-MAD, first guess at the structure, which DFT may not use (12 atoms): 16 s on 4 vCPUs (AMD EPYC).", "r²SCAN single point, 4 runs (12 atoms): from 11 s (80 k-points) to 24 s (60 k-points, spin-polarised) on 4 vCPUs (Intel Xeon), summing to 68 s.", "r²SCAN relaxation, 2 runs (12 atoms, 6 steps): 21 s (32 k-points) and 31 s (60 k-points) on 4 vCPUs (Intel Xeon).", "r²SCAN relaxation, 2 runs: 12 s (12 atoms, 245 k-points, 2 steps) and 2.9 min (120 atoms, 2×2×2 k-mesh, 5 steps) on 16 vCPUs (Intel Xeon).", "r²SCAN single point with band energies, 2 runs: 6 s (12 atoms, 60 k-points, bands at 123 k-points) and 2.2 min (120 atoms, 1 k-point, bands at 10 k-points) on 16 vCPUs (Intel Xeon).", "r²SCAN single point with band energies, 3 runs (12 atoms): from 9 s (10 k-points, bands at 6 k-points) to 18 s (60 k-points, bands at 19 k-points) on 4 vCPUs (Intel Xeon), summing to 37 s.", "The learned potential PET-MAD, relaxations of the shaken end members, with the choice of their supercell (120 atoms): 41 s on 4 vCPUs (Intel Xeon).", "HSE06 single point with band energies, 4 runs (12 atoms, bands at 6 k-points): from 10 s (10 k-points) to 23 s (32 k-points) on 16 vCPUs, summing to 65 s.", "icet and the learned potential PET-MAD, search for a special quasirandom structure, and its relaxation to start DFT from (120 atoms): 1.8 min on 4 vCPUs (AMD EPYC).", "r²SCAN+SOC single point with band energies, 2 runs (12 atoms, 10 k-points, bands at 6 k-points): 26 to 32 s each on 4 vCPUs (Intel Xeon).", "HSE06 single point with unfolded bands (120 atoms, 1 k-point, bands at 6 k-points): 94 min on 16 vCPUs (Intel Xeon).", "Together these used 27 vCPU-hours.", "Of these, the runs added for a random alloy's supercell (methods run: r²SCAN, a learned potential, HSE06, r²SCAN+SOC) used 27 vCPU-hours.", "A calculation may also rest on runs that weren't added for it.", "Its runs, timed or not, include those on its pure end members."]}}